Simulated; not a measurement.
{"formula": "La2In", "space_group": "P-6m2", "property": "magnetic ground state among collinear orders", "method": {"name": "r²SCAN", "program": "dft", "known_error": "On metals with no moment on V to Ni or in an f shell in our tests, it told rightly whether a magnet has a net moment or is an antiferromagnet in 4 of 7, gave moments to 7 of 18 that have no magnetic order, and made weak magnets' moments several times too large."}, "notes": ["The moments are spins alone, and a site's is that within a sphere whose radius is about 0.4 of its atom's shortest bond.", "A label such as La3 counts that element's sites, in the structure's order."], "caution": "Some of these results are doubtful; see the notes after them.", "structure": {"cell": {"a": 5.703, "c": 7.085}, "sites": [["La", "1a", 0, 0, 0], ["La", "1d", "1/3", "2/3", 0.5], ["La", "2i", "2/3", "1/3", 0.228], ["In", "1b", 0, 0, 0.5], ["In", "1c", "1/3", "2/3", 0]], "relaxed_in": "r²SCAN", "starting_structure": "a calculated one from the Materials Project"}, "values": {"magnetic_order": "antiferromagnetic", "kind_of_order_is_decided_in_this_method": true, "net_moment_μB_per_formula_unit": 0.0, "site_moments_μB": {"La3": [0.34, -0.34], "La1": [0.22, -0.22], "In2": [0.06, -0.06]}, "list_of_orders": [{"order": "parallel spins", "energy_meV_per_magnetic_atom": -10.8}, {"order": "the ground state's order (spins opposed in half of the La–La pairs at 3.58 Å)", "energy_meV_per_magnetic_atom": -5.3}, {"order": "no moments", "energy_meV_per_magnetic_atom": 0}]}, "ground_state": {"method": "r²SCAN", "program": "dft", "energy_above_hull_meV_per_atom": 7}, "notes_on_the_results": {"notes": ["By their coarse meshes of k-points, the list's energies can be several meV off.", "The crystal's relaxation began in space group P6_3/mmc with 6 atoms in the primitive cell, and didn't keep that symmetry.", "Spins are parallel out to 3.67 Å, and opposed in all of the La3–La3 pairs at 3.85 Å. The spins form (001) layers 1.6 to 3.9 Å apart, three up and three down. Only some starts reach its moments, and DFT often gives such a metal moments that the real one lacks, so this one's may not be real.", "This is the lowest state found from eight collinear starts. The list's distances and energies, per magnetic atom, are from rougher runs with fewer k-points, on the structure relaxed from parallel spins. With the two compared states relaxed and with the full k-points, this state lies 9.4 meV per magnetic atom below parallel spins. The atoms that count as magnetic here are 3/4 of the La."]}}